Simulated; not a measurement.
{"formula": "ZrFeIrAl", "space_group": "F-43m", "property": "elastic stiffness", "method": {"name": "r²SCAN, from the stresses under strains of about 1% with the atoms relaxed, at 0 K", "program": "dft", "known_error": "In our tests of r²SCAN on semiconductors and insulators without moments, the bulk modulus was typically 6% from the measured one (167 crystals), and the shear modulus 4%, mostly too high (57)."}, "notes": ["The constants are the independent ones, in Voigt's notation.", "The first three moduli are a polycrystal's, as Hill's means of Reuss's and Voigt's bounds, and they give the sound speeds and the Debye temperature. The hydrostatic bulk modulus is a single crystal's, in the limit of zero pressure. The minimum conductivity is Cahill's estimate of what vibrations alone would carry in the same solid fully disordered, at high temperature, and isn't the crystal's.", "An elastically stable crystal can still have unstable vibrations.", "The values leave out spin–orbit coupling.", "The remaining notes are on the crystal's structure and ground state.", "r²SCAN puts the magnetic metals Cr, Fe and Co too low in energy beside many of their compounds, so one that has been made can seem unstable, most of all where that element is among its competing phases.", "In an intermetallic compound, boride, carbide or silicide of a transition metal, the gap in r²SCAN can be too wide as well as too narrow."], "structure": {"cell": {"a": 6.183}, "sites": [["Zr", "4a", 0, 0, 0], ["Fe", "4c", 0.25, 0.25, 0.25], ["Ir", "4d", 0.75, 0.75, 0.75], ["Al", "4b", 0.5, 0.5, 0.5]], "relaxed_in": "r²SCAN", "starting_structure": "a calculated one from the Open Quantum Materials Database"}, "values": {"bulk_modulus_GPa": 206, "shear_modulus_GPa": 117, "young_modulus_GPa": 296, "poisson_ratio": 0.26, "elastically_stable": true, "elastic_constants_GPa": {"C11": 357, "C12": 130, "C44": 120}, "density_g_per_cm3": 10.3, "hydrostatic_bulk_modulus_GPa": 206, "bulk_modulus_bounds_GPa": [206, 206], "shear_modulus_bounds_GPa": [117, 117], "universal_anisotropy_index": 0.01, "bulk_over_shear_modulus": 1.75, "young_moduli_along_x_y_z_GPa": [287, 287, 287], "linear_compressibilities_along_x_y_z_per_TPa": [1.62, 1.62, 1.62], "longitudinal_sound_speed_km_per_s": 5.93, "transverse_sound_speed_km_per_s": 3.38, "mean_sound_speed_km_per_s": 3.75, "debye_temperature_K": 455, "minimum_lattice_thermal_conductivity_W_per_m_K": 1.2}, "ground_state": {"method": "r²SCAN", "program": "dft", "energy_above_hull_meV_per_atom": 122, "magnetic_order": "none"}, "run_times": {"this_property": ["r²SCAN relaxation in a fixed cell for the elastic constants, 2 runs (4 atoms, 1,024 k-points, 3 steps): 26 to 27 s each on 4 vCPUs (AMD EPYC)."]}}